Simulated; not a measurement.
{"formula": "RbNi2Te3", "space_group": "P-3m1", "property": "relaxed structure and formation energy", "method": {"name": "r²SCAN+rVV10", "program": "dft"}, "notes": ["A learned potential took the relaxation's first steps, and DFT finished it. No distortion of lower symmetry was looked for, except any that an order of spins or orbitals brings, so the crystal may be unstable against one.", "The values with spin–orbit coupling rest on a further run, with no atom moved. All the others leave it out.", "The hull is built from a list of measured and predicted phases of these elements, in the same method. Most of those were relaxed by a learned potential and then loosely by DFT, which in a few left the potential's cell as it was.", "In our tests the cohesive energies of 22 transition metals missed by 0.4 eV per atom on average, and a compound carries its elements' errors in proportion.", "A label such as Ni1 counts that element's sites, in the structure's order.", "The formation energy is relative to bcc Rb, ferromagnetic fcc Ni and trigonal Te.", "Our list of phases has no other structure of this formula, so none was compared.", "Without spin–orbit coupling, a narrow gap in r²SCAN+rVV10 of a compound of Sb, Te, Hg or Tl can be too wide as well as too narrow."], "caution": "Some of these results are doubtful; see the notes after them.", "values": {"formation_energy_eV_per_atom": -0.434, "energy_above_hull_meV_per_atom": 49, "cohesive_energy_eV_per_atom": 3.46, "band_gap_eV": 0.23, "gap_is_direct": false, "least_direct_gap_eV": 0.45, "density_g_per_cm3": 5.66, "volume_Å3_per_atom": 28.61, "magnetic_order": "none", "formation_energy_with_spin_orbit_eV_per_atom": -0.427, "band_gap_with_spin_orbit_eV": 0.22, "least_direct_gap_with_spin_orbit_eV": 0.35, "dimensions_of_bonding": 3, "is_polar": false, "nearest_neighbours_Å": {"Ni–Te": 2.5, "Rb–Ni": 3.36}, "neighbours": {"Rb": "3 Ni at 3.36 Å and 9 Te (3 at 3.78 and 6 at 4.00 Å) [3 more Te at 4.36 Å]", "Ni1": "6 Te at 2.57 Å [NiTe₆ octahedron, angles 82 to 98°]", "Ni2": "4 Te at 2.50 Å and 2 Rb at 3.36 Å [NiTe₄ square, angles 85 to 95°]", "Te": "3 Ni (2 at 2.50 and 1 at 2.57 Å) and 3 Rb (1 at 3.78 and 2 at 4.00 Å)"}, "shortest_distances_of_other_pairs_Å": {"Ni–Ni": 3.78}, "lowest_mixture_of_other_formulas": [{"formula": "NiTe", "space_group": "R3m", "share_of_atoms": 0.667, "formation_energy_eV_per_atom": -0.208, "structure_is_by_analogy": true}, {"formula": "Rb2Te2", "space_group": "Pbam", "share_of_atoms": 0.333, "formation_energy_eV_per_atom": -1.033, "structure_is_from": "the Materials Project"}], "energy_above_that_mixture_meV_per_atom": 49}, "structure": {"cell": {"a": 7.563, "c": 6.932}, "sites": [["Rb", "2d", "1/3", "2/3", 0.3682], ["Ni", "1a", 0, 0, 0], ["Ni", "3e", 0.5, 0, 0], ["Te", "6i", 0.1708, 0.8292, 0.8188]], "relaxed_in": "r²SCAN+rVV10", "before_relaxation": {"source": "a calculated one from the Alexandria database", "space_group": "P-3m1", "cell": {"a": 7.683, "c": 7.231}, "sites": [["Rb", "2d", "1/3", "2/3", 0.3703], ["Ni", "1a", 0, 0, 0], ["Ni", "3e", 0.5, 0, 0], ["Te", "6i", 0.1717, 0.8283, 0.8288]]}}, "notes_on_the_results": {"notes": ["With a gap as narrow as this crystal's, r²SCAN+rVV10 can put the wrong valley lowest, as it does in Ge.", "Through its 6 Te, Ni1 shares edges with 6 Ni. Through its 4 Te, Ni2 shares edges with 2 Ni, and corners with 4 Ni (Ni–Te–Ni 99°). That count leaves out Rb.", "No lower state came from starting with parallel spins.", "The band gap is indirect, from K to a point near k = (0.48, 0, 0.1). At their nearest, the two edges' k-points lie 0.29 Å⁻¹ apart. The least direct gap lies at a point near k = (0.48, 0, 0.1). Here k is in the reciprocal axes of the conventional cell.", "Spin–orbit coupling changes the gap by at most a third, and on average narrows the direct gaps by under a third of the least one, so the bands are taken not to be inverted by it."], "on_the_method": {"known_error": "On compounds with a large volume per atom in our tests, it missed measured formation enthalpies by 0.06 eV per atom and volumes by 1.7% on average. Its competing phases and elements may have used any of our builds. Put on one zero, their energies agreed within 0.13 meV per atom in nine of ten, but about one magnetic run in fifty ended in another state."}}, "run_times": {"relaxation_and_ground_state": ["The learned potential PET-OMat, first guess at the structure, which DFT may not use (12 atoms): 6 s on 4 vCPUs (Intel Xeon).", "r²SCAN+rVV10 single point, 7 runs (12 atoms): from 6 s (48 k-points, light settings) to 38 s (36 k-points, spin-polarised) on 4 vCPUs, summing to 1.9 min.", "r²SCAN+rVV10 relaxation (12 atoms, 4×4×4 k-mesh, 5 steps): 10 s on 16 vCPUs (Intel Xeon).", "r²SCAN+rVV10 single point with band energies (12 atoms, 80 k-points, bands at 53 k-points): 10 s on 16 vCPUs (Intel Xeon).", "r²SCAN+rVV10 single point with band energies, 2 runs (12 atoms, 80 k-points): 13 s (bands at 11 k-points) and 21 s (bands at 12 k-points) on 4 vCPUs (Intel Xeon).", "r²SCAN+rVV10+SOC single point with band energies, 2 runs (12 atoms, 48 k-points): 15 s (with a search for the band edges over many further k-points) and 20 s (bands at 12 k-points) on 16 vCPUs (Intel Xeon).", "Together these used 25 vCPU-minutes."]}}